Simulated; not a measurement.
{"formula": "C20H17NO", "space_group": "P-1", "property": "orbital make-up of the electronic states", "method": {"name": "r²SCAN+rVV10, with Löwdin's projections of the states", "program": "our DFT code", "known_error": "In our tests on 61 crystals, our DFT code and VASP agreed within 0.05 eV on a centre and 1 point on a share nine times in ten, but another choice of orbitals often changes a share by 10 to 60% of itself, and typically moves a centre by 0.1 eV, or by 0.3 for an early metal's d and 0.7 for a metal's p."}, "notes": ["Our DFT code projects the states on free atoms' orbitals, made orthogonal by Löwdin's method, and our own script averages over energy, so counts and shares are approximate.", "A shell's centre is the mean energy of the middle 80% of its filled states, over all its element's atoms, and its marks are the means around their 10% and 90% points. Its count includes its share of the bonds, so a formally empty shell has one too.", "What a shell has below the lowest energy that is counted, as in the 2s bands of N, O and F, is left out, so its count can be short.", "Energies are from the valence-band top, and states are counted down to −12 eV. A shell may have gaps between its marks, so its centre is a mean and needn't be a level. Weight in a distant band can pull a mark far out, and the centre too.", "The shares of the highest filled and the lowest empty state are means over any states that are degenerate with them. Those within 0.3 eV can differ, since a flatter band nearby can outweigh that state.", "The rest of the states lies in shells that aren't named, such as most elements' outer s, or in no orbital, as between the atoms.", "The remaining notes are on the crystal's structure and ground state.", "In a crystal of molecules, the gap in r²SCAN+rVV10 was typically 35 to 45% narrower than by G₀W₀ in our tests."], "values": {"filled_shells": {"C 2p": {"electrons_per_atom": 2.8, "centre_eV": -4.42, "lower_mark_eV": -8.9, "upper_mark_eV": -0.8}, "H 1s": {"electrons_per_atom": 0.7, "centre_eV": -5.13, "lower_mark_eV": -9.2, "upper_mark_eV": -2.7}, "O 2p": {"electrons_per_atom": 4.6, "centre_eV": -2.96, "lower_mark_eV": -6.3, "upper_mark_eV": -0.1}, "N 2p": {"electrons_per_atom": 3.6, "centre_eV": -3.2, "lower_mark_eV": -9.0, "upper_mark_eV": -0.4}}, "shares_within_0.3_eV_of_the_valence_band_top_percent": {"C 2p": 59, "O 2p": 32, "N 2p": 4, "H 1s": 1, "the rest": 3}, "shares_within_0.3_eV_of_the_conduction_band_bottom_percent": {"C 2p": 78, "O 2p": 14, "N 2p": 2, "H 1s": 1, "the rest": 4}, "shares_of_the_highest_filled_state_percent": {"C 2p": 54, "O 2p": 40, "N 2p": 2, "H 1s": 1, "the rest": 3}, "shares_of_the_lowest_empty_state_percent": {"C 2p": 80, "O 2p": 11, "N 2p": 2, "H 1s": 2, "the rest": 5}}, "structure": {"cell": {"a": 7.635, "b": 10.1, "c": 11.23, "alpha": 115.61, "beta": 111.42, "gamma": 90.59}, "sites": [["C", "2i", 0.0509, 0.4271, 0.1219], ["C", "2i", 0.0648, 0.6421, 0.3857], ["C", "2i", 0.0966, 0.4732, 0.7088], ["C", "2i", 0.1005, 0.5827, 0.8401], ["C", "2i", 0.1809, 0.9081, 0.801], ["C", "2i", 0.2101, 0.5443, 0.2156], ["C", "2i", 0.2175, 0.6506, 0.3485], ["C", "2i", 0.2206, 0.0585, 0.6793], ["C", "2i", 0.2432, 0.0512, 0.8051], ["C", "2i", 0.2649, 0.481, 0.6731], ["C", "2i", 0.2831, 0.2028, 0.5593], ["C", "2i", 0.2865, 0.3421, 0.559], ["C", "2i", 0.2862, 0.0775, 0.4401], ["C", "2i", 0.2928, 0.1914, 0.6881], ["C", "2i", 0.2797, 0.9482, 0.19], ["C", "2i", 0.2952, 0.0867, 0.3221], ["C", "2i", 0.3073, 0.3531, 0.4451], ["C", "2i", 0.3123, 0.2276, 0.3286], ["C", "2i", 0.3334, 0.1823, 0.9358], ["C", "2i", 0.397, 0.3111, 0.9352], ["H", "2i", 0.045, 0.3447, 0.018], ["H", "2i", 0.0719, 0.7236, 0.49], ["H", "2i", 0.0573, 0.836, 0.7011], ["H", "2i", 0.1437, 0.9288, 0.8917], ["H", "2i", 0.1462, 0.9611, 0.5746], ["H", "2i", 0.1313, 0.9115, 0.1082], ["H", "2i", 0.2256, 0.6726, 0.9126], ["H", "2i", 0.2959, 0.8441, 0.8072], ["H", "2i", 0.2853, 0.9701, 0.4401], ["H", "2i", 0.3158, 0.4612, 0.4473], ["H", "2i", 0.3288, 0.5525, 0.1862], ["H", "2i", 0.3441, 0.7387, 0.4241], ["H", "2i", 0.3282, 0.2408, 0.2421], ["H", "2i", 0.3174, 0.8556, 0.2135], ["H", "2i", 0.3567, 0.1851, 0.0381], ["H", "2i", 0.3708, 0.9683, 0.1416], ["H", "2i", 0.467, 0.4142, 0.0361], ["O", "2i", 0.376, 0.5998, 0.7276], ["N", "2i", 0.3805, 0.3163, 0.8151]], "relaxed_in": "r²SCAN+rVV10", "starting_structure": "a measured one from the Crystallography Open Database"}, "ground_state": {"method": "r²SCAN+rVV10", "program": "our DFT code", "energy_above_hull_meV_per_atom": 167, "magnetic_order": "none"}, "notes_on_the_results": {"notes": ["The remaining notes are on the crystal's structure and ground state.", "Its volume ends 9% smaller than in the measured structure from which it began. The calculation leaves out thermal and zero-point expansion."]}, "run_times": {"this_property": ["Our DFT code, r²SCAN+rVV10 single point with density of states (78 atoms, 36 k-points, 336-point k-mesh for the density of states): 2.6 min on 16 vCPUs (AMD EPYC)."]}}